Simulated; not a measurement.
{"formula": "Mg2SnGeP4", "space_group": "I-4", "property": "point defect", "of": {"defect": "Sb on Sn's site"}, "method": {"name": "r²SCAN supercell at one k-point, searched from several starting structures in PBEsol, corrected for its size, and set against HSE06's band edges", "program": "VASP 6.6.1, with our DFT code for the band edges and the permittivity, and pydefect 0.10.1 for the correction", "known_error": "Twenty donors' levels were 0.15 eV from measured ones on average, but the seven deeper than 0.1 eV were 0.4 off and the worst 1.4; formation energies were 0.5 eV off for Schottky and Frenkel pairs, nearly all in halides, and a like calculation of neutral oxygen vacancies was 0.8 eV off."}, "notes": ["Charges from +1 to −1 were calculated, in a supercell of 48 atoms whose images lie 10.8 Å apart. There, at one mean-value k-point, away from Γ, VASP relaxed ten defect structures with PBEsol, and then, with r²SCAN, the best at each charge that the defect held. A relaxation stops, often at its first step in the second functional, once it is predicted to gain under 4 meV more in the first or 8 meV in the second, and that gain is counted. One that runs out of steps may have up to 50 meV left. The size correction (after Kumagai and Oba) uses a static permittivity of 10.5 to 11.1 by axis.", "Only the nearest neighbours are listed, so longer bonds may be left out.", "The remaining notes are on the crystal's structure and ground state.", "The gap in r²SCAN is typically 20 to 30% too narrow, by our tests."], "caution": "Some of these results are doubtful; see the notes after them.", "structure": {"cell": {"a": 5.827, "c": 11.085}, "sites": [["Mg", "2a", 0, 0, 0], ["Mg", "2c", 0, 0.5, 0.25], ["Sn", "2b", 0, 0, 0.5], ["Ge", "2d", 0, 0.5, 0.75], ["P", "8g", 0.2329, 0.2652, 0.6309]], "relaxed_in": "r²SCAN", "starting_structure": "a calculated one from the Open Quantum Materials Database"}, "values": {"host_band_gap_eV": 2.27, "stable_charges": [1, 0, -1], "transition_levels": [{"charges": "+1/0", "above_valence_band_eV": 1.57, "below_conduction_band_eV": 0.7}, {"charges": "0/-1", "above_valence_band_eV": 1.91, "below_conduction_band_eV": 0.37}], "formation_energy_with_fermi_level_at_valence_band_top_eV": {"+1": -0.06, "0": 1.51, "-1": 3.42}, "formation_energy_with_fermi_level_in_mid_gap_eV": 1.08, "growth_for_these_energies": {"favours_the_defect": "most", "chemical_potentials_from_elements_at_0_K_eV": {"Sb": 0.0, "Sn": -0.04}, "in_equilibrium_with": ["the phases into which the crystal would decompose, in its place", "elemental Sb", "solid Mg₃P₂ from the Materials Project", "solid MgP₄ from the Materials Project", "solid MgSnP₂ from the Materials Project"]}, "unpaired_electrons": {"+1": 0, "0": 1, "-1": 0}, "capture_of_a_carrier": {"charge_before": 0, "captures": "hole", "zero_phonon_line_eV": 1.57, "relaxation_energy_eV": 0.3, "mean_phonon_energy_meV": 31, "huang_rhys_factor": 9.6, "classical_barrier_to_nonradiative_capture_eV": 1.37, "emission_peak_if_radiative_eV": 1.28, "emission_width_at_300_K_eV": 0.31}}, "ground_state": {"method": "r²SCAN", "program": "our DFT code", "energy_above_hull_meV_per_atom": 7, "magnetic_order": "none"}, "notes_on_the_results": {"notes": ["Aligned by the mean electrostatic potential, HSE06's valence-band top lies 0.28 eV below r²SCAN's, and its conduction-band bottom 0.11 eV above r²SCAN's, whose gap is 1.89 eV with the supercell's settings. These values leave out spin–orbit coupling, which hardly changes the ground state's gap. Unless it is said below, a deep level stays put while those edges move, so its depth changes by that edge's shift.", "At a charge of +1, it has 4 P at 2.51 Å, where Sn had 4 P at 2.52 Å. At a charge of 0, with one unpaired electron and 73% of the atoms' spin on three P and one Sb, it has 4 P at 2.57 to 2.62 Å, where Sn had 4 P at 2.52 Å. At a charge of −1, it has 4 P at 2.58 to 2.69 Å, where Sn had 4 P at 2.52 Å, and lies 0.4 Å off the site.", "These energies put the crystal 7 meV per atom above its competing phases of other formulas, which is within the functional's error, so it is taken as level with them, which narrows the chemical potentials' range or fixes them.", "At a charge of 0 the defect can capture a hole from the valence-band top, which frees 1.57 eV. The atoms then move, by 2.7 amu^½ Å in mass-weighted distance, and give 0.30 eV to phonons, so the emission peaks at 1.28 eV. Of that relaxation, 0.04 eV is the correction for the cell's size, mostly for the ions' polarisation beyond it. The motion and its forces are only those within the cell. By the forces that set off that motion, the phonons' mean energy is 31 meV, and so the Huang–Rhys factor is 9.6. That makes the band 0.23 eV wide at half its height in the cold, and 0.31 eV at 300 K. The two states' parabolas cross 1.4 eV up, which is the classical barrier to capture without light. Any error in HSE06's gap passes into these energies. Stiff modes rule the phonons' mean energy, so the Huang–Rhys factor is a lower bound. In our tests in GaN, this method's emission peaks were 0.15 to 0.9 eV too low.", "These further numbers aren't settled. At a charge of 0 the search for a trapped electron found one that is bound by 0.85 eV, but only 24% of it lies on its leading atom. The distortion that traps the electron costs 0.29 eV, so that its light would peak at 1.14 eV.", "With the Fermi level less than 0.06 eV above the valence-band top its energy is below zero, so it would form until it had pushed the Fermi level back."]}, "run_times": {"this_property": ["Our DFT code, r²SCAN single point (8 atoms, 4×4×4 k-mesh): 5 s on 4 vCPUs (Intel Xeon 6975P-C).", "Our DFT code, HSE06 single point with band energies (8 atoms, 4×4×4 k-mesh, bands at 2 k-points): 51 s on 16 vCPUs (AMD EPYC).", "Our DFT code, r²SCAN single point with band energies (8 atoms, 5×5×5 k-mesh, bands at 4 k-points): 8 s on 4 vCPUs (AMD EPYC).", "Our DFT code, r²SCAN DFPT Γ-point phonons, permittivity and Born charges with their ground state (8 atoms, 75 k-points, 7×7×7 k-mesh for the density and further k-points of its own for the field's response): 69 s on 4 vCPUs (AMD EPYC 9R45).", "pydefect, finite-size charge corrections, 16 runs: 2 to 3 s each on 4 vCPUs, summing to 35 s.", "Its runs, timed or not, include those on the perfect crystal, and any on an element, but not those behind its hull of competing phases."]}}